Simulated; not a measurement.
{"formula": "C14H12BF2NO2", "space_group": "Cc", "property": "relaxed structure and formation energy", "method": {"name": "r²SCAN+rVV10", "program": "dft", "known_error": "On molecular and organic crystals with hydrogen in our tests, none with a Hubbard U, it put 14 formation energies 0.1 eV per atom below their measured enthalpies, and made volumes 5% too small, on average. Its competing phases and elements may have used any of our builds. Put on one zero, their energies agreed within 0.13 meV per atom in nine of ten, but about one magnetic run in fifty ended in another state."}, "notes": ["The hull is built from a list of measured and predicted phases of these elements, in the same method. Most of those were relaxed by a learned potential and then loosely by DFT, which in a few left the potential's cell as it was.", "The formation energy leaves out zero-point energy, which matters with so much hydrogen.", "The cohesive energy is relative to free atoms, and not to free molecules.", "An organic compound can lie far above the hull and still keep, since its bonds change only over high barriers.", "The groups are judged by their atoms' distances, and leave out bonds to metals.", "A label such as C1 counts that element's sites, in the structure's order.", "The formation energy is relative to graphite, H₂ molecules, α-rhombohedral B, O₂ molecules, N₂ molecules and F₂ molecules.", "Our list of phases has no other structure of this formula, so none was compared.", "In a crystal of molecules, the gap in r²SCAN+rVV10 was typically 35 to 45% narrower than by G₀W₀ in our tests."], "values": {"formation_energy_eV_per_atom": -0.415, "energy_above_hull_meV_per_atom": 203, "cohesive_energy_eV_per_atom": 5.24, "band_gap_eV": 2.24, "gap_is_direct": true, "least_direct_gap_eV": 2.24, "density_g_per_cm3": 1.52, "volume_Å3_per_atom": 9.41, "magnetic_order": "none", "covalent_groups_of_non_metals_per_formula_unit": {"C14H12BF2NO2": 1}, "dimensions_of_bonding": 0, "is_polar": true, "nearest_neighbours_Å": {"C–H": 1.08, "C–N": 1.31, "C–O": 1.33, "B–F": 1.38, "C–C": 1.38}, "neighbours": {"C1": "1 H at 1.09 Å, 1 N at 1.31 Å and 1 C at 1.42 Å (N–C–C 122°)", "C2 and C10": "1 O at 1.33 to 1.35 Å and 2 C at 1.40 to 1.42 Å", "C3": "3 C (1 at 1.41 and 2 at 1.42 Å)", "C4, C5, C6, C7, C9, C11, C12 and C13": "1 H at 1.08 to 1.09 Å and 2 C at 1.38 to 1.41 Å (C–C–C 119 to 121°)", "C8": "3 H at 1.09 Å and 1 O at 1.43 Å", "C14": "2 C at 1.39 and 1.40 Å and 1 N at 1.42 Å", "H1, H2, H3, H4, H5, H6, H7, H8, H9, H10, H11 and H12": "1 C at 1.08 to 1.09 Å", "B": "2 F at 1.38 and 1.40 Å, 1 O at 1.45 Å and 1 N at 1.57 Å", "O1": "2 C at 1.35 and 1.43 Å (117° apart)", "O2": "1 C at 1.33 Å and 1 B at 1.45 Å (C–O–B 121°)", "N": "2 C at 1.31 and 1.42 Å (121° apart) and 1 B at 1.57 Å", "F1 and F2": "1 B at 1.38 to 1.40 Å"}, "lowest_mixture_of_other_formulas": [{"formula": "C", "share_of_atoms": 0.391}, {"formula": "CH4", "space_group": "I-43m", "share_of_atoms": 0.234, "formation_energy_eV_per_atom": -0.258, "structure_is_from": "the Materials Project"}, {"formula": "H3BO3", "space_group": "P3_2", "share_of_atoms": 0.146, "formation_energy_eV_per_atom": -1.633, "structure_is_from": "the Materials Project"}, {"formula": "NH4F", "space_group": "P-43m", "share_of_atoms": 0.125, "formation_energy_eV_per_atom": -0.962, "structure_is_from": "our own calculations"}, {"formula": "NH4BF4", "space_group": "Pnma", "share_of_atoms": 0.104, "formation_energy_eV_per_atom": -1.911, "structure_is_from": "the Materials Project"}], "energy_above_that_mixture_meV_per_atom": 203}, "structure": {"cell": {"a": 18.853, "b": 6.193, "c": 12.678, "beta": 125.51}, "sites": [["C", "4a", 0, 0.033, 0], ["C", "4a", 0.0369, 0.1873, 0.3783], ["C", "4a", 0.0472, -0.0061, 0.4453], ["C", "4a", 0.0799, 0.2123, 0.3192], ["C", "4a", 0.1027, 0.169, 0.955], ["C", "4a", 0.135, 0.0501, 0.3313], ["C", "4a", 0.1471, 0.1403, 0.8997], ["C", "4a", 0.225, 0.3273, 0.6991], ["C", "4a", 0.318, 0.3691, 0.5908], ["C", "4a", 0.3154, 0.4663, 0.1639], ["C", "4a", 0.3583, 0.271, 0.1817], ["C", "4a", 0.3637, 0.401, 0.5371], ["C", "4a", 0.4038, 0.2403, 0.1287], ["C", "4a", 0.4075, 0.4055, 0.0568], ["H", "4a", -0.0001, 0.1895, 0.0385], ["H", "4a", 0.0712, 0.3606, 0.2676], ["H", "4a", 0.1101, 0.3158, 1.0071], ["H", "4a", 0.1705, 0.0736, 0.2887], ["H", "4a", 0.1776, 0.298, 0.5956], ["H", "4a", 0.1917, 0.2633, 0.9106], ["H", "4a", 0.1906, 0.355, 0.7429], ["H", "4a", 0.2689, 0.1894, 0.7444], ["H", "4a", 0.2846, 0.2173, 0.5743], ["H", "4a", 0.356, 0.1458, 0.2392], ["H", "4a", 0.3636, 0.2756, 0.4775], ["H", "4a", 0.4381, 0.0898, 0.1457], ["B", "4a", 0.4659, 0.1413, 0.9651], ["O", "4a", 0.2726, 0.4793, 0.22], ["O", "4a", 0.4859, 0.1557, 0.8707], ["N", "4a", 0.457, 0.3739, 0.0062], ["F", "4a", 0.0335, 0.4648, 0.5773], ["F", "4a", 0.3888, 0.0284, 0.9114]], "relaxed_in": "r²SCAN+rVV10", "before_relaxation": {"source": "a measured one from the Crystallography Open Database", "space_group": "Cc", "cell": {"a": 18.698, "b": 6.353, "c": 13.098, "beta": 123.74}, "sites": [["C", "4a", 0, 0.0099, 0], ["C", "4a", 0.0339, 0.2081, 0.3762], ["C", "4a", 0.0458, 0.013, 0.4465], ["C", "4a", 0.0737, 0.227, 0.3167], ["C", "4a", 0.1032, 0.137, 0.947], ["C", "4a", 0.1332, 0.064, 0.3247], ["C", "4a", 0.1449, 0.111, 0.8875], ["C", "4a", 0.2208, 0.343, 0.6938], ["C", "4a", 0.3143, 0.3762, 0.5825], ["C", "4a", 0.314, 0.4593, 0.158], ["C", "4a", 0.358, 0.277, 0.1781], ["C", "4a", 0.3645, 0.432, 0.5339], ["C", "4a", 0.4052, 0.233, 0.1265], ["C", "4a", 0.4088, 0.3962, 0.0551], ["H", "4a", 0.0008, 0.1376, 0.0353], ["H", "4a", 0.0634, 0.3458, 0.2691], ["H", "4a", 0.1133, 0.2612, 0.9905], ["H", "4a", 0.1621, 0.0841, 0.2862], ["H", "4a", 0.1753, 0.3336, 0.6079], ["H", "4a", 0.181, 0.2157, 0.8915], ["H", "4a", 0.1967, 0.3511, 0.7416], ["H", "4a", 0.2568, 0.2207, 0.7169], ["H", "4a", 0.2854, 0.249, 0.5669], ["H", "4a", 0.3568, 0.1757, 0.2284], ["H", "4a", 0.3655, 0.3343, 0.4817], ["H", "4a", 0.4326, 0.1046, 0.1385], ["B", "4a", 0.4644, 0.1341, 0.959], ["O", "4a", 0.2706, 0.4739, 0.2135], ["O", "4a", 0.4856, 0.1466, 0.8706], ["N", "4a", 0.4569, 0.3568, 0.001], ["F", "4a", 0.0233, 0.4799, 0.5684], ["F", "4a", 0.3817, 0.0321, 0.9105]]}}, "measured": ["Measured at an unlisted temperature: a = 18.698 Å, b = 6.353 Å, c = 13.098 Å and β = 123.74° (Frath et al., Organic letters, 2011; COD 1502247). The relaxed volume is 6.9% smaller. In the measured cell, the relaxed fractional coordinates put every atom but H within 0.22 Å of its measured place, and every H within 0.42 Å. A measured place of H is often rough, above all where it was found with X-rays, which hardly see H and put it too near the atom that it is bonded to. One C atom's nearest O in the measured crystal lies at 1.26 Å, and in the relaxed one those two lie 1.33 Å apart. One C atom's 2 nearest C in the measured crystal lie at a mean of 1.36 Å, and in the relaxed one the same atoms lie at a mean of 1.40 Å. Either the calculation or the measurement may be at fault, since published coordinates are often much less sure than the cell."], "notes_on_the_results": {"notes": ["DFT reaches this structure both by itself and after a learned potential has taken the relaxation's first steps. No distortion of lower symmetry was looked for, except any that an order of spins or orbitals brings, so the crystal may be unstable against one.", "Its volume ends 7% smaller than in the measured structure from which it began. The calculation leaves out thermal and zero-point expansion.", "The strongest bonds, judged by their lengths, form separate C₁₄H₁₂BO₂NF₂ groups, and the shortest contact between those is H–F at 2.18 Å. Between atoms other than H it is C–F at 3.11 Å.", "The NH₄F in the mixture lies 11 meV per atom below a measured form, which is in space group P6_3mc (COD 2107259).", "No moments survive from a start with parallel spins.", "The band gap is direct, at the zone-boundary point k = (0.5, 0.5, 0). The valence bands are as high at the zone-boundary point k = (1, 0, 0), to within 0.01 eV. The conduction bands are as low at a point near k = (1, 0.33, 0), to within 0.01 eV. Here k is in the reciprocal axes of the conventional cell."]}, "run_times": {"relaxation_and_ground_state": ["The learned potential PET-MAD, first guess at the structure, which DFT may not use (64 atoms): 33 s on 4 vCPUs (Intel Xeon).", "r²SCAN+rVV10 single point, 2 runs (64 atoms, 24 k-points, spin-polarised): 23 to 25 s each on 16 vCPUs (AMD EPYC).", "r²SCAN+rVV10 relaxation, 5 runs (64 atoms): from 16 s (16 k-points, 3 steps) to 60 s (24 k-points, 15 steps) on 16 vCPUs (AMD EPYC), summing to 2.5 min.", "r²SCAN+rVV10 single point with band energies, 2 runs (64 atoms, 24 k-points): 27 s (bands at 46 k-points) and 45 s (bands at 62 k-points) on 16 vCPUs (AMD EPYC).", "Together these used 74 vCPU-minutes."]}}